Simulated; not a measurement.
{"formula": "Tb(OH)3", "space_group": "P6_3/m", "property": "band gap", "method": {"name": "HSE06, without phonons or spin–orbit coupling", "program": "our DFT code"}, "notes": ["Real 4f levels can lie within the gap, and absorb light below it.", "The remaining notes are on the crystal's structure and ground state.", "Tb is calculated as trivalent, with its 4f electrons held in the core, so their moment and levels are left out. Its PAW file is pslibrary's, regenerated with an added f projector that was set by agreement with VASP."], "structure": {"cell": {"a": 6.28, "c": 3.556}, "sites": [["Tb", "2c", "1/3", "2/3", 0.25], ["O", "6h", 0.3951, 0.0834, 0.25], ["H", "6h", 0.2761, 0.1373, 0.25]], "relaxed_in": "r²SCAN", "starting_structure": "a measured one from the Crystallography Open Database"}, "values": {"band_gap_eV": 5.49, "gap_type": "direct", "valence_top_at": "Γ", "conduction_bottom_at": "Γ", "least_direct_gap_eV": 5.49}, "ground_state": {"method": "r²SCAN", "program": "our DFT code", "energy_above_hull_meV_per_atom": 0, "band_gap_eV": 4.35, "magnetic_order_without_4f_moments": "none"}, "notes_on_the_results": {"notes": ["The remaining notes are on the crystal's structure and ground state.", "Only estimates put some other structures of this formula higher, so one may still be lower. They rest partly on stored DFT results in VASP's r²SCAN, shifted by a fit to the scale of our DFT code's r²SCAN, and partly on a structure that a learned potential relaxed, and DFT didn't.", "Tb's filled 4f level can really lie above the anions' bands, and narrow the gap greatly. Tb₂O₃'s measured optical gap is 3.8 eV (quoted by Gillen et al., arXiv:1208.0503), while in our test HSE06 gave 5.1 with Tb's 4f shell frozen."], "on_the_method": {"known_error": "In our tests on crystals other than halides to which it gave 4 to 6 eV, HSE06 missed 14 measured band gaps by 0.4 eV on average, nearly always too narrow, and 28 edges of absorption by as much, either way."}}, "run_times": {"this_property": ["Our DFT code, HSE06 single point with band energies (14 atoms, 54 k-points, bands at 1 k-point): 13 s on 16 vCPUs (AMD EPYC)."]}}